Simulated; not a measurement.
{"formula": "La2Cu7Al12", "space_group": "P-3", "property": "orbital make-up of the electronic states", "method": {"name": "r²SCAN, with Löwdin's projections of the states", "program": "our DFT code", "known_error": "In our tests on 61 crystals, our DFT code and VASP agreed within 0.05 eV on a centre and 1 point on a share nine times in ten, but another choice of orbitals often changes a share by 10 to 60% of itself, and typically moves a centre by 0.1 eV, or by 0.3 for an early metal's d and 0.7 for a metal's p."}, "notes": ["Our DFT code projects the states on free atoms' orbitals, made orthogonal by Löwdin's method, and our own script averages over energy, so counts and shares are approximate.", "A shell's centre is the mean energy of the middle 80% of its filled states, over all its element's atoms, and its marks are the means around their 10% and 90% points. Its count includes its share of the bonds, so a formally empty shell has one too.", "Energies are from the Fermi level, and states are counted down to −12 eV, or −17 for La 5d and Al 3p. A shell may have gaps between its marks, so its centre is a mean and needn't be a level. Weight in a distant band can pull a mark far out, and the centre too.", "Densities of states are of both spins, and are converged to about 5%, except beside narrow peaks and in dips. Those at the Fermi level are averaged over about 0.1 eV, so beside a steep edge they take in its tail.", "The rest of the states lies in shells that aren't named, such as most elements' outer s, or in no orbital, as between the atoms. Most metals' empty p shells aren't projected on, so their neighbours' counts and shares take in part of that weight.", "The d shell of La is wide enough to take in part of the neighbours' states, so its weight in the filled states and at the Fermi level can be too high.", "The f shell of La is empty in the free atom, so its count is mixed in from other states, and its weight in the filled states and at the Fermi level depends much on the projection."], "values": {"filled_shells": {"La 5d": {"electrons_per_atom": 2.4, "centre_eV": -2.51, "lower_mark_eV": -6.3, "upper_mark_eV": -0.4}, "La 4f": {"electrons_per_atom": 0.2, "centre_eV": -1.8, "lower_mark_eV": -4.7, "upper_mark_eV": -0.2}, "Cu 3d": {"electrons_per_atom": 9.7, "centre_eV": -3.96, "lower_mark_eV": -4.7, "upper_mark_eV": -3.1}, "Al 3p": {"electrons_per_atom": 2.3, "centre_eV": -3.6, "lower_mark_eV": -7.8, "upper_mark_eV": -0.7}}, "states_at_the_fermi_level_per_eV_per_atom": 0.31, "mean_states_per_eV_per_atom_in_ranges_from_the_fermi_level": {"−1.5 to 0 eV": 0.38, "−0.3 to 0 eV": 0.34, "0 to 0.3 eV": 0.31, "0 to 1.5 eV": 0.32}, "shares_at_the_fermi_level_percent": {"Al 3p": 51, "La 5d": 17, "Cu 3d": 7, "La 4f": 3, "the rest": 23}, "states_at_the_fermi_level_per_eV_per_atom_of_its_element": {"La 5d": 0.55, "La 4f": 0.093, "Cu 3d": 0.067, "Al 3p": 0.27}}, "structure": {"cell": {"a": 10.02, "c": 4.011}, "sites": [["La", "2d", "1/3", "2/3", 0.2408], ["Cu", "1a", 0, 0, 0], ["Cu", "6g", 0.111, 0.4045, 0.7433], ["Al", "6g", 0.0515, 0.6199, 0.7486], ["Al", "6g", 0.1192, 0.8537, 0.2423]], "relaxed_in": "r²SCAN", "starting_structure": "a calculated one from the Alexandria database"}, "ground_state": {"method": "r²SCAN", "program": "our DFT code", "energy_above_hull_meV_per_atom": 62, "magnetic_order": "none"}, "notes_on_the_results": {"notes": ["Within 1.5 eV of the Fermi level the density of states, per eV and atom and averaged over about 0.1 eV, is highest (0.49) at the lower end of that range. Within 1.5 eV of the Fermi level it is lowest (0.23) at +0.65 eV."]}, "run_times": {"this_property": ["Our DFT code, r²SCAN single point with density of states (21 atoms, 144 k-points, 1,024-point k-mesh for the density of states): 48 s on 16 vCPUs (AMD EPYC)."]}}